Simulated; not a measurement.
{"formula": "NaTa3O8", "space_group": "Ibam", "property": "point defect", "of": {"defect": "Na on Ta's site", "site": ["Ta", "8j", 0.2395, 0.2628, 0]}, "method": {"name": "DD-RSH-CAM supercell at one k-point, with the atoms held where r²SCAN left them after a search in PBEsol, and corrected for its size", "program": "VASP 6.6.1, with our DFT code for the band gap and the permittivities, and pydefect 0.10.1 for the correction"}, "notes": ["Only the nearest neighbours are listed, so longer bonds may be left out.", "The remaining notes are on the crystal's structure and ground state.", "A real form can lie above another if it is made at high pressure or temperature. DFT can also misrank two forms, as r²SCAN puts rutile above anatase, and hcp Co above bcc.", "In a wide-gap oxide of Ti, V, Nb, Ta, Mo or W, the gap in r²SCAN is typically 0 to 15% below the measured edge of absorption, by our tests."], "caution": "Some of these results are doubtful; see the notes after them.", "structure": {"cell": {"a": 7.244, "b": 10.411, "c": 7.024}, "sites": [["Na", "4a", 0, 0, 0.25], ["Ta", "4b", 0.5, 0, 0.25], ["Ta", "8j", 0.2395, 0.2628, 0], ["O", "8j", 0.0112, 0.8272, 0], ["O", "8j", 0.115, 0.4298, 0], ["O", "16k", 0.1947, 0.358, 0.2968]], "relaxed_in": "r²SCAN", "starting_structure": "a measured one from the Crystallography Open Database"}, "values": {"host_band_gap_eV": 5.22, "stable_charges": null, "transition_levels": [{"charges": "+3/+1", "above_valence_band_eV": null, "below_conduction_band_eV": null}, {"charges": "+1/-1", "above_valence_band_eV": 2.43, "below_conduction_band_eV": 2.8}, {"charges": "-1/-4", "above_valence_band_eV": null, "below_conduction_band_eV": null}]}, "ground_state": {"method": "r²SCAN", "program": "our DFT code", "energy_above_hull_meV_per_atom": 8, "magnetic_order": "none"}, "notes_on_the_results": {"notes": ["Charges from +4 to −4 were calculated, in a supercell of 96 atoms whose images lie 10.1 Å apart. There, at one mean-value k-point, away from Γ, VASP relaxed 37 defect structures with PBEsol, and then, with r²SCAN, the best at each charge that the defect held. A relaxation stops, often at its first step in the second functional, once it is predicted to gain under 4 meV more in the first or 8 meV in the second, and that gain is counted. One that runs out of steps may have up to 50 meV left. The size correction (after Kumagai and Oba) uses a static permittivity of 22 to 74 by axis. Of two sites it is on the one that is lowest at a charge of −4, by 0.21 eV in PBEsol. Its other charges were started only there, and on another site its levels may differ.", "VASP then ran DD-RSH-CAM on nine of the defect's structures and on the perfect cell, with the atoms held. Those are the states that were stable in r²SCAN or might become so, and the hybrid hasn't tested any other charge. The valence-band top is the perfect cell's highest level, moved by r²SCAN's step from its k-point to the true top, and the gap of 5.2 eV is DD-RSH-CAM's by our DFT code. These values leave out spin–orbit coupling, which hardly changes the ground state's gap. DD-RSH-CAM's share of exact exchange falls from 100% at short range to 19% at long range, which is the inverse of the crystal's electronic permittivity, and is half way between at 0.3 Å. Where a band edge is made of d levels whose shell isn't full, DD-RSH-CAM's gap can be far too wide: by 1 to 3 eV in the monoxides from MnO to NiO (Liu et al., 2020, J. Phys.: Condens. Matter 32, 015502). In our tests it is 0.7 eV too wide in TiO₂, whose shell is empty, and in LiCoO₂, whose cobalt has no moment, it is 6.5 eV where HSE06 gives 4.2.", "The study in r²SCAN has these doubts. The closed shell at a charge of +2 came out unstable beside a stable open one, from whose structure it wasn't started. So a lower form or spin of it may have been missed, and its energy and levels aren't settled. The closed shell at a charge of −2 came out unstable beside a stable open one, from whose structure it wasn't started. So a lower form or spin of it may have been missed, and its energy and levels aren't settled. The hybrid ran only on its structures, so a level beside a charge of +2 and −2 isn't settled here either.", "As the Fermi level rises through the gap, the defect's charge seems to go from +3 to +1, then −1, then −4. (+3/+1) isn't settled, and came out 2.07 eV above the valence-band top and 3.16 eV below the conduction-band bottom. It takes more than one electron at once (negative U), and there the charge +2 lies 1.15 eV higher. (+1/−1) lies 2.43 eV above the valence-band top and 2.80 eV below the conduction-band bottom. It takes more than one electron at once (negative U), and there the charge 0 lies 0.36 eV higher. (−1/−4) isn't settled, and came out 2.66 eV above the valence-band top and 2.56 eV below the conduction-band bottom. It takes more than one electron at once (negative U), and there the charge −2 lies 0.84 eV higher and −3 lies 0.31 eV higher.", "Counting from the valence-band top, the study from r²SCAN's energies, in HSE06's gap of 4.2 eV, has (+4/+3) at 0.11 eV; (+3/+1) at 1.34 eV; (+1/0) at 1.36 eV; (0/−1) at 1.77 eV; (−1/−4) at 1.90 eV. That puts (+4/+3) 4.12 eV, (+3/+1) 2.90 eV, (+1/0) 2.88 eV, (0/−1) 2.46 eV and (−1/−4) 2.33 eV below HSE06's conduction-band bottom. Not all of that study's levels are settled.", "At a charge of −4, it has 7 O at 2.09 to 2.54 Å, where Ta had 7 O at 1.93 to 2.33 Å. At a charge of −1, with one unpaired electron and 96% of the atoms' spin on two O, it has 7 O at 2.15 to 2.54 Å, where Ta had 7 O at 1.93 to 2.33 Å, and lies 0.3 Å off the site, and one O atom has moved 2.4 Å off its site, and two O have formed a bond of 1.33 Å. At a charge of +1, with one unpaired electron and 96% of the atoms' spin on two O, it has 7 O at 2.18 to 2.54 Å, where Ta had 7 O at 1.93 to 2.33 Å, and lies 0.3 Å off the site, and one O atom has moved 2.5 Å off its site, and two O have formed a bond of 1.32 Å. At a charge of +3, with one unpaired electron and 90% of the atoms' spin on two O, it has 7 O at 2.15 to 2.61 Å, where Ta had 7 O at 1.93 to 2.33 Å, and lies 0.5 Å off the site, and 5 O atoms have moved 0.7 to 0.9 Å off their sites, and two O have formed a bond of 1.33 Å.", "At a charge of 0, DD-RSH-CAM leaves a force of 5.2 eV/Å, net of any in the perfect cell, on an atom of a localised state that misses being stable by 0.36 eV, so that state might gain up to some tenths of an eV by relaxing.", "The remaining notes are on the crystal's structure and ground state.", "The crystal lies 8 meV per atom above another structure of this formula, one built by analogy with a form of LiTa₃O₈, in space group C2/c."], "on_the_method": {"known_error": "This sort of defect wasn't checked systematically, but donors' levels deeper than 0.1 eV were 0.4 eV from measured ones on average, and anion vacancies' 0.2 eV."}}, "run_times": {"this_property": ["Our DFT code, r²SCAN DFPT permittivity and Born charges with their ground state (24 atoms, 48 k-points, further k-points of its own for the field's response): 20 s on 4 vCPUs (AMD EPYC 9R45).", "Our DFT code, RPA@r²SCAN dielectric matrix at one q-point with its ground state (24 atoms, 4 k-points, 1,105 empty bands, 150 eV screening cutoff): 33 s on 16 vCPUs (Intel Xeon).", "Our DFT code, DD-RSH-CAM single point (24 atoms, 3×3×3 k-mesh): 33 s on 16 vCPUs (Intel Xeon).", "Our DFT code, DD-RSH-CAM's screened stand-in single point with band energies (24 atoms, 3×3×3 k-mesh, bands at 3 k-points): 65 s on 16 vCPUs (Intel Xeon).", "Our DFT code, r²SCAN single point (24 atoms, 48 k-points): 17 s on 4 vCPUs (Intel Xeon Platinum 8488C).", "Our DFT code, HSE06 single point with band energies (24 atoms, 3×3×3 k-mesh, bands at 3 k-points): 69 s on 16 vCPUs (Intel Xeon).", "Our DFT code, r²SCAN single point with band energies (24 atoms, 4×4×4 k-mesh, bands at 4 k-points): 18 s on 4 vCPUs (Intel Xeon).", "Our DFT code, r²SCAN DFPT Γ-point phonons, permittivity and Born charges with their ground state (24 atoms, 48 k-points, further k-points of its own for the field's response): 2.7 min on 4 vCPUs (Intel Xeon 6975P-C).", "pydefect, finite-size charge corrections, 50 runs: 2 to 4 s each on 4 vCPUs (AMD EPYC), summing to 2.0 min.", "Its runs, timed or not, include those on the perfect crystal, and the semilocal search for the defect's structures."]}}